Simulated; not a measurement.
{"formula": "MnAg2Au9", "space_group": "P4/mmm", "property": "orbital make-up of the electronic states", "method": {"name": "r²SCAN, with Löwdin's projections of the states", "program": "our DFT code", "known_error": "In our tests on 61 crystals, our DFT code and VASP agreed within 0.05 eV on a centre and 1 point on a share nine times in ten, but another choice of orbitals often changes a share by 10 to 60% of itself, and typically moves a centre by 0.1 eV, or by 0.3 for an early metal's d and 0.7 for a metal's p."}, "notes": ["Our DFT code projects the states on free atoms' orbitals, made orthogonal by Löwdin's method, and our own script averages over energy, so counts and shares are approximate.", "A shell's centre is the mean energy of the middle 80% of its filled states, over all its element's atoms, and its marks are the means around their 10% and 90% points. Its count includes its share of the bonds, so a formally empty shell has one too.", "Energies are from the Fermi level, and states are counted down to −12 eV. A shell may have gaps between its marks, so its centre is a mean and needn't be a level. Weight in a distant band can pull a mark far out, and the centre too.", "Densities of states are of both spins, and are converged to about 5%, except beside narrow peaks and in dips. Those at the Fermi level are averaged over about 0.1 eV, so beside a steep edge they take in its tail.", "These states are calculated without spin–orbit coupling, which would split Au 5d.", "The remaining notes are on the crystal's structure and ground state.", "r²SCAN can give a metal moments that are too large, or that the real one lacks, and can choose the wrong order."], "caution": "Some of these results are doubtful; see the notes after them.", "structure": {"cell": {"a": 4.121, "c": 12.221}, "sites": [["Mn", "1a", 0, 0, 0], ["Ag", "2g", 0, 0, 0.3327], ["Au", "1c", 0.5, 0.5, 0], ["Au", "2e", 0, 0.5, 0.5], ["Au", "2h", 0.5, 0.5, 0.332], ["Au", "4i", 0, 0.5, 0.1628]], "relaxed_in": "r²SCAN", "starting_structure": "a calculated one from the Alexandria database"}, "values": {"filled_shells": {"Mn 3d": {"electrons_per_atom": 5.4, "centre_eV": -3.74, "lower_mark_eV": -5.8, "upper_mark_eV": -2.3}, "Ag 4d": {"electrons_per_atom": 9.9, "centre_eV": -4.58, "lower_mark_eV": -6.3, "upper_mark_eV": -2.8}, "Au 5d": {"electrons_per_atom": 9.8, "centre_eV": -4.49, "lower_mark_eV": -6.5, "upper_mark_eV": -2.6}}, "states_at_the_fermi_level_per_eV_per_atom": 0.3, "mean_states_per_eV_per_atom_in_ranges_from_the_fermi_level": {"−1.5 to 0 eV": 0.26, "−0.3 to 0 eV": 0.3, "0 to 0.3 eV": 0.31, "0 to 1.5 eV": 0.33}, "shares_at_the_fermi_level_percent": {"Au 5d": 24, "Mn 3d": 7, "Ag 4d": 2, "the rest": 67}, "states_at_the_fermi_level_per_eV_per_atom_of_its_element": {"Mn 3d": 0.27, "Ag 4d": 0.031, "Au 5d": 0.096}}, "ground_state": {"method": "r²SCAN", "program": "our DFT code", "energy_above_hull_meV_per_atom": 9, "magnetic_order": "antiferromagnetic"}, "notes_on_the_results": {"notes": ["Within 1.5 eV of the Fermi level the density of states, per eV and atom and averaged over about 0.1 eV, is highest (0.46) at +1.40 eV. Within 1.5 eV of the Fermi level it is lowest (0.20) at −0.60 eV.", "The rest of the states lies in shells that aren't named, such as most elements' outer s, or in no orbital, as between the atoms. At the Fermi level it is so large that the named shells are a poor description. Most metals' empty p shells aren't projected on, so their neighbours' counts and shares take in part of that weight.", "The remaining notes are on the crystal's structure and ground state.", "In its magnetic order, a distortion strains the crystal by up to 0.3%, which is averaged out in the structure that is given."]}, "run_times": {"this_property": ["Our DFT code, r²SCAN single point with density of states (24 atoms, 225 k-points, 1,296-point k-mesh for the density of states, spin-polarised): 3.1 min on 16 vCPUs (AMD EPYC)."]}}